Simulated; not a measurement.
{"formula": "Pt8ZnB2", "space_group": "C2/m", "property": "Bader charges", "method": {"name": "r²SCAN, with Bader's analysis of the density", "program": "our DFT code", "known_error": "In our tests on over 100 crystals, our DFT code's and VASP's mean charges of an element differed by 0.01 e in the median, and by about 0.3 e at most, in perchlorates, where our DFT code's match a calculation with all the electrons."}, "notes": ["Sites are numbered by element in the order of the structure's list, and are given only where an element's atoms differ by 0.05 e or more.", "A Bader charge is not an oxidation state: in a salt it's usually smaller, and in an alloy it also counts how the atoms share the space.", "Our own script averages the atoms' charges, and gives any maximum of the density on a bond between two like atoms of a non-metal or metalloid to those atoms.", "Electrons between the atoms, as in an electride, count as an atom's unless the density has a maximum there.", "The values leave out spin–orbit coupling."], "structure": {"cell": {"a": 13.723, "b": 4.173, "c": 5.815, "beta": 113.38}, "sites": [["Pt", "4i", 0.1037, 0, 0.6917], ["Pt", "4i", 0.1992, 0, 0.3515], ["Pt", "4i", 0.3248, 0, 0.9586], ["Pt", "4i", 0.4583, 0, 0.695], ["Zn", "2a", 0, 0, 0], ["B", "4i", 0.3445, 0, 0.328]], "relaxed_in": "r²SCAN", "starting_structure": "a calculated one from the Alexandria database"}, "values": {"mean_charges_e": {"Pt": -0.26, "Zn": 0.72, "B": 0.69}, "charges_of_unlike_sites_e": {"Pt1": -0.23, "Pt2": -0.29, "Pt3": -0.2, "Pt4": -0.32}, "mean_basin_volumes_Å3": {"Pt": 16.5, "Zn": 10.2, "B": 5.3}}, "ground_state": {"method": "r²SCAN", "program": "our DFT code", "energy_above_hull_meV_per_atom": 97, "magnetic_order": "none"}, "run_times": {"this_property": ["Our DFT code, r²SCAN single point with Bader charges (11 atoms, 576 k-points): 18 s on 16 vCPUs (AMD EPYC)."]}}